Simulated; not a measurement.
{"title": "SiH₄(g) → SiH₃* + H*, at the two atoms of one dimer (bare As and bare As) on GaAs(001)-β2(2×4)", "sort": "dissociative adsorption", "process": "epitaxy on GaAs from the vapour, or its doping, pretreatment or contamination", "equation": "SiH₄(g) → SiH₃* + H*", "surface": "GaAs(001)-β2(2×4): two As dimers on top and one in a trench. It is clean. The site is the two atoms of one dimer (As and As), which are bare. That dimer is a top one. In the equation, * marks a group on the surface.", "molecules": ["silane"], "series": [{"series": "dissociative adsorption, as the face changes (reaction: SiH₄(g) → SiH₃* + H*; crystal: GaAs; cover of the other sites: none)", "what_changes": "the face", "here": "(001)-β2(2×4), at the two atoms of one dimer (bare As and bare As)"}, {"series": "dissociative adsorption, as the reaction changes (crystal: GaAs; face: (001)-β2(2×4); cover of the other sites: none; at the two atoms of one dimer (bare As and bare As))", "what_changes": "the reaction", "here": "SiH₄(g) → SiH₃* + H*"}, {"series": "dissociative adsorption, as the crystal changes (reaction: SiH₄(g) → SiH₃* + H*; face: (001)-β2(2×4); cover of the other sites: none; at the two atoms of one dimer (bare As and bare As))", "what_changes": "the crystal", "here": "GaAs"}, {"series": "dissociative adsorption, as the site changes (reaction: SiH₄(g) → SiH₃* + H*; crystal: GaAs; face: (001)-β2(2×4); cover of the other sites: none)", "what_changes": "the site", "here": "at the two atoms of one dimer (bare As and bare As)"}], "method": {"slab": "The slab has 7 atomic layers, and was built at the bulk's r²SCAN+rVV10 lattice constants. Its lowest two layers are held, as is the underside's ending of H on three dangling bonds in four. The top's reconstruction and cover were chosen, and weren't tested against others. For this record DFT relaxed all but the 56 held atoms of the slab's 124 (Ga₄₄As₅₆H₂₄), in a periodic cell of 15.97 by 15.97 Å at 90° (2.55 nm²) that is 27.5 Å high.", "dft": "Plane-wave PAW DFT in our DFT code, with a cutoff of 510 eV (around which the plane waves fade out), the single k-point (0.25, 0.25), Gaussian smearing of 0.02 eV and a dipole correction. Each gas is one molecule in a box, at the same cutoff. Structures were converged on r²SCAN+rVV10's own forces, to 0.03 eV/Å unless a doubt says otherwise, by our optimiser, in which a learned potential only chooses the next point. Each energy is then a single point with a search for lower electronic states, magnetic ones included. The values in HSE06-D3(BJ), rev-vdW-DF2, RPBE and ωB97M-V are such single points on r²SCAN+rVV10's structures, and not those methods' own minima or saddles. RPBE has no dispersion term, so can put a state that dispersion binds, as it does a large adsorbed molecule, far too high.", "search": "Paths were searched with the potential PET-MAD (PET-MAD-S 1.6, learned from r²SCAN without spin), with D3(BJ) added. From 2 choices of reacting atoms it relaxed 109 poses with the bonds half made, tried to climb from 16 of them to saddles, and drove the bonds from 10 other starts, and found 18 paths, repeats included. 4 of the lowest paths were then tried in DFT. The record gives one that runs downhill from the gas if there is one, and otherwise the lowest, preferring those without side reactions. Each saddle has a negative curvature in DFT, and was followed down on both sides. A lower path, or another reaction altogether, may exist. Any barrier between the gas and the path's start wasn't searched for in DFT.", "zero_point_terms": "They are harmonic, from the vibrations of 11 atoms at and around the reacting bonds, with all the others held. Each is for r²SCAN+rVV10's own states, and needn't suit a method whose value is between others.", "warnings": "The optimiser's points go through the program's interface for dynamics, which can warn of a trajectory's energy whenever the search jumps to an unrelated structure. A real change of electronic state at a given structure shows against its single point, and is then listed as a doubt."}, "known_errors": ["This sort of step missed our check against measurements. Against 3 measured activation energies of hydrides' and HCl's sticking on Si(001) and Ge(001), with zero-point terms added and the lowest of our mechanisms for each, r²SCAN+rVV10 was off by 0.33 eV on average (98% of their mean size), and too low in each. On the same structures the error was 0.26 eV (77%) in HSE06-D3(BJ), 0.21 eV (62%) in rev-vdW-DF2, 0.19 eV (57%) in RPBE. An apparent activation energy of sticking is only a rough measure of the saddle's energy from the gas.", "In 94 random steps of this kind, a second search with two to four times the tries found a path more than 0.1 eV lower, or one with no barrier, in 6, where barriers averaged 1.0 eV. Six slower ones hadn't ended, and neither search can find a mechanism that wasn't among its routes.", "On our structures, mostly of non-metals, VASP's single points repeated 133 of r²SCAN+rVV10's barriers to 0.008 eV on average (1% of their mean size), and 159 reaction energies to 0.012 eV (1%). A finer k-mesh moved such values by under 0.01 eV on average (under 1%), and by 0.17 eV at most.", "Energies are electronic ones, extrapolated to no smearing, with no zero-point, thermal or entropy terms and no spin–orbit coupling. They hold for this slab and coverage, and the slab's size wasn't varied for this case."], "doubts": ["Some of these results are doubtful; see the notes after them."], "reacting_bonds": {"site_and_mechanism": "SiH₃ goes to a surface As atom and H to the other", "bonds_to_form": ["Si125–As6", "H126–As4"], "bonds_to_break": ["Si125–H126"], "bonds_free_to_break_or_stay": ["As4–As6"]}, "outcome": "One saddle was found on the path.", "values": [{"quantity": "barrier", "definition": "The energy of the saddle less that of the adsorbed complex. The path itself starts 0.21 eV above the latter, and no barrier between those two was calculated.", "eV": {"r²SCAN+rVV10": 2.11, "HSE06-D3(BJ)": 2.12, "rev-vdW-DF2": 1.92, "RPBE": 1.85, "ωB97M-V": 2.54}, "agreement": "The slab's 4 methods with dispersion span 0.62 eV, or 29% of r²SCAN+rVV10's value.", "zero_point_term_to_add_eV": {"r²SCAN+rVV10": -0.08}}, {"quantity": "saddle's energy from the gas", "definition": "The energy of the saddle less that of the reactants apart. It's negative where the saddle lies below the gas's level.", "eV": {"r²SCAN+rVV10": 1.76, "HSE06-D3(BJ)": 1.65, "rev-vdW-DF2": 1.64, "RPBE": 2.01, "ωB97M-V": 2.13}, "agreement": "The slab's 4 methods with dispersion agree on the sign, and span 0.49 eV, or 28% of r²SCAN+rVV10's value. RPBE, without dispersion, has the same sign as r²SCAN+rVV10.", "zero_point_term_to_add_eV": {"r²SCAN+rVV10": -0.05}}, {"quantity": "reverse barrier", "definition": "The energy of the saddle less that of the path's end.", "eV": {"r²SCAN+rVV10": 1.17, "HSE06-D3(BJ)": 1.26, "rev-vdW-DF2": 1.18, "RPBE": 1.14, "ωB97M-V": 1.66}, "agreement": "The slab's 4 methods with dispersion span 0.49 eV, or 42% of r²SCAN+rVV10's value.", "zero_point_term_to_add_eV": {"r²SCAN+rVV10": -0.08}}, {"quantity": "largest rise", "definition": "Each method's own largest rise from one state to a later one, between the reactants and the products, among the states that it calculated. In r²SCAN+rVV10 it's from the adsorbed complex to the saddle.", "eV": {"r²SCAN+rVV10": 2.11, "HSE06-D3(BJ)": 2.12, "rev-vdW-DF2": 1.92, "RPBE": 2.01, "ωB97M-V": 2.54}, "agreement": "The slab's 4 methods with dispersion span 0.62 eV, or 29% of r²SCAN+rVV10's value.", "zero_point_term_to_add_eV": {"r²SCAN+rVV10": -0.08}}, {"quantity": "adsorption energy", "definition": "The energy of the adsorbed complex less that of the reactants apart. It's negative where the gas binds, before it reacts. Only places near the reacting sites were searched.", "eV": {"r²SCAN+rVV10": -0.35, "HSE06-D3(BJ)": -0.47, "rev-vdW-DF2": -0.28, "RPBE": 0.16, "ωB97M-V": -0.4}, "agreement": "The slab's 4 methods with dispersion agree on the sign, and span 0.19 eV, or 54% of r²SCAN+rVV10's value. RPBE, without dispersion, has the opposite sign to r²SCAN+rVV10.", "zero_point_term_to_add_eV": {"r²SCAN+rVV10": 0.04}}, {"quantity": "reaction energy", "definition": "The energy of the path's end less that of the reactants apart. It's negative where the step releases energy. The product is the minimum in which this path ends, and may not be the lowest.", "eV": {"r²SCAN+rVV10": 0.59, "HSE06-D3(BJ)": 0.39, "rev-vdW-DF2": 0.46, "RPBE": 0.87, "ωB97M-V": 0.47}, "agreement": "The slab's 4 methods with dispersion agree on the sign, and span 0.20 eV, or 34% of r²SCAN+rVV10's value. RPBE, without dispersion, has the same sign as r²SCAN+rVV10.", "zero_point_term_to_add_eV": {"r²SCAN+rVV10": 0.03}}, {"quantity": "reaction energy to the lowest product found", "definition": "The same equation's energy, to the lowest product of a separate search over sites and conformers, which was built by rule and relaxed by DFT. No path to that product was calculated. This case's series take this value. Its route or site, before it relaxed: SiH₃ goes to a surface As atom and H to the other. In it As4 is bonded to Si125, Ga14 and Ga13; As6 is bonded to H126, Ga17 and Ga16; Si125 is bonded to H127, H129, H128 and As4; H126 is bonded to As6.", "eV": {"r²SCAN+rVV10": -0.45, "HSE06-D3(BJ)": -0.62, "rev-vdW-DF2": -0.26, "RPBE": 0.27, "ωB97M-V": -0.61}, "agreement": "The slab's 4 methods with dispersion agree on the sign, and span 0.36 eV, or 80% of r²SCAN+rVV10's value. RPBE, without dispersion, has the opposite sign to r²SCAN+rVV10."}], "rate_constants": {"about": "log₁₀ of rates in s⁻¹ over one saddle at one site, by harmonic transition-state theory. Each takes its method's energies, and r²SCAN+rVV10's quantum vibrations of the atoms that the zero-point terms cover, with those under 50 cm⁻¹ raised to that. The spread is that of the methods with dispersion. It isn't the whole error, since tunnelling, other paths, anharmonic motion and the other atoms' entropy are left out. None is given where a barrier is too low for the theory, or from a molecule that the method binds by under 3kT. They haven't been checked against measurements, and aren't rates of growth or etching.", "tables": [{"of": "From the gas over the saddle. It's for a free site and an ideal gas at 1 Torr, and holds while adsorbed molecules mostly desorb again. None is given where they would mostly fill the site.", "rates": [{"celsius": 400, "log10_per_second": {"r²SCAN+rVV10": -9.8, "HSE06-D3(BJ)": -9.0, "rev-vdW-DF2": -8.9, "RPBE": -11.7, "ωB97M-V": -12.6}, "spread_in_decades": 3.7}, {"celsius": 550, "log10_per_second": {"r²SCAN+rVV10": -7.3, "HSE06-D3(BJ)": -6.7, "rev-vdW-DF2": -6.6, "RPBE": -8.9, "ωB97M-V": -9.6}, "spread_in_decades": 3.0}, {"celsius": 700, "log10_per_second": {"r²SCAN+rVV10": -5.6, "HSE06-D3(BJ)": -5.1, "rev-vdW-DF2": -5.0, "RPBE": -6.9, "ωB97M-V": -7.6}, "spread_in_decades": 2.6}]}, {"of": "From the adsorbed complex over the saddle. The molecule can desorb instead, so this doesn't rank gases by how readily they react.", "rates": [{"celsius": 400, "log10_per_second": {"r²SCAN+rVV10": -3.0, "HSE06-D3(BJ)": -3.1, "rev-vdW-DF2": -1.6, "RPBE": null, "ωB97M-V": -6.2}, "spread_in_decades": 4.6}, {"celsius": 550, "log10_per_second": {"r²SCAN+rVV10": -0.2, "HSE06-D3(BJ)": -0.3, "rev-vdW-DF2": 0.9, "RPBE": null, "ωB97M-V": -2.8}, "spread_in_decades": 3.7}, {"celsius": 700, "log10_per_second": {"r²SCAN+rVV10": 1.7, "HSE06-D3(BJ)": 1.7, "rev-vdW-DF2": null, "RPBE": null, "ωB97M-V": -0.5}}]}, {"of": "Backwards from the path's end over the saddle.", "rates": [{"celsius": 400, "log10_per_second": {"r²SCAN+rVV10": 3.9, "HSE06-D3(BJ)": 3.3, "rev-vdW-DF2": 3.8, "RPBE": 4.2, "ωB97M-V": 0.3}, "spread_in_decades": 3.6}, {"celsius": 550, "log10_per_second": {"r²SCAN+rVV10": 5.4, "HSE06-D3(BJ)": 4.9, "rev-vdW-DF2": 5.4, "RPBE": 5.6, "ωB97M-V": 2.4}, "spread_in_decades": 3.0}, {"celsius": 700, "log10_per_second": {"r²SCAN+rVV10": 6.5, "HSE06-D3(BJ)": 6.0, "rev-vdW-DF2": 6.4, "RPBE": 6.7, "ωB97M-V": 4.0}, "spread_in_decades": 2.5}]}]}, "states": {"about": "All of these are r²SCAN+rVV10's, unless a key names another method. An atom's number is its place in the cell, and a bonded neighbour is any atom within about 1.3 times the sum of the covalent radii, which at a saddle can be a mere contact. Energies count from the surface before the step, with any arriving gas far away. An imaginary wavenumber is from DFT's curvature along a direction that the optimiser's model gave, so its size is a lower limit. Stiff vibrations are the harmonic ones above 1300 cm⁻¹, of the atoms around the reacting bonds alone. Bader's charges are left out where their basins were doubtful, and on a slab with covalent bonds between like atoms, where their signs can mislead. Löwdin's are on another scale, and are too positive by the electrons that their orbitals miss, as their mean shows. A slab's gap and edges are those of the whole thin slab at its k-points, surface states and underside included, so they aren't the material's own. Those points omit Γ, so they can overstate even the slab's gap, and serve only to compare states. Where a molecule has no bound empty level, its LUMO is a state of its box. The dipole is the whole cell's, and is positive where its positive end is on top.", "in_order": [{"state": "the surface before the step", "is": "a minimum", "lengths_Å": {"As4–As6": 2.51}, "bonded_neighbours_Å": {"As4": "Ga14 2.39, Ga13 2.52, As6 2.51", "As6": "Ga17 2.39, Ga16 2.52, As4 2.51"}, "loewdin_charges_e": {"As4": -0.03, "As6": -0.03, "mean of all atoms": 0.03}, "gap_eV": {"r²SCAN+rVV10": 1.57, "HSE06-D3(BJ)": 2.01}, "band_edges_from_the_vacuum_eV": {"r²SCAN+rVV10": {"highest_filled": -5.35, "lowest_empty": -3.77}, "HSE06-D3(BJ)": {"highest_filled": -5.56, "lowest_empty": -3.55}}, "dipole_e_Å": -0.84}, {"state": "the arriving gas", "is": "a molecule of SiH₄", "lengths_Å": {"Si125–H126": 1.48}, "stiff_vibrations_per_cm": [2237, 2242, 2243, 2244], "bonded_neighbours_Å": {"Si125": "H128 1.48, H127 1.48, H126 1.48, H129 1.48", "H126": "Si125 1.48"}, "loewdin_charges_e": {"Si125": 0.56, "H126": -0.08, "mean of all atoms": 0.05}, "homo_lumo_gap_eV": {"r²SCAN+rVV10": 8.81, "HSE06-D3(BJ)": 9.0}}, {"state": "the adsorbed complex", "is": "a minimum off the path, the lowest that was found with the gas whole, which may lie at another site", "energy_eV": -0.35, "lengths_Å": {"Si125–H126": 1.51, "H126–Ga17": 2.19, "Si125–Ga17": 3.37}, "stiff_vibrations_per_cm": [2062, 2231, 2247, 2260], "bonded_neighbours_Å": {"Ga17": "As6 2.40, As31 2.42, As35 2.46", "Si125": "H129 1.48, H127 1.48, H128 1.48, H126 1.51", "H126": "Si125 1.51"}, "loewdin_charges_e": {"Ga17": 0.2, "Si125": 0.6, "H126": -0.1, "mean of all atoms": 0.03}, "gap_eV": {"r²SCAN+rVV10": 1.59, "HSE06-D3(BJ)": 2.03}, "dipole_e_Å": -0.72}, {"state": "the path's start", "is": "a minimum", "energy_eV": -0.14, "lengths_Å": {"Si125–As6": 3.82, "H126–As4": 3.28, "Si125–H126": 1.48, "As4–As6": 2.51}}, {"state": "the saddle", "is": "a saddle", "energy_eV": 1.76, "lengths_Å": {"Si125–As6": 2.42, "H126–As4": 1.82, "Si125–H126": 1.95, "As4–As6": 2.48}, "angles_deg": {"H126–Si125–As6": 67, "As4–As6–Si125": 87, "Si125–H126–As4": 127, "As6–As4–H126": 67}, "imaginary_wavenumber_per_cm": 408, "stiff_vibrations_per_cm": [2102, 2193, 2220], "bonded_neighbours_Å": {"As4": "H126 1.82, As6 2.48, Ga13 2.53, Ga14 2.58", "As6": "Ga17 2.41, Ga16 2.51, Si125 2.42, As4 2.48", "Si125": "H127 1.48, H129 1.48, H128 1.50, As6 2.42", "H126": "As4 1.82"}, "loewdin_charges_e": {"As4": 0.1, "As6": 0.04, "Si125": 0.51, "H126": -0.13, "mean of all atoms": 0.03}, "gap_eV": {"r²SCAN+rVV10": 1.23, "HSE06-D3(BJ)": 1.59}, "dipole_e_Å": -0.74}, {"state": "the path's end", "is": "a minimum", "energy_eV": 0.59, "lengths_Å": {"Si125–As6": 2.35, "H126–As4": 1.52, "Si125–H126": 3.43, "As4–As6": 2.47}, "stiff_vibrations_per_cm": [2143, 2224, 2244, 2247], "bonded_neighbours_Å": {"As4": "H126 1.52, As6 2.47, Ga13 2.52, Ga14 2.81", "As6": "Si125 2.35, Ga17 2.45, Ga16 2.53, As4 2.47", "Si125": "H129 1.48, H127 1.48, H128 1.48, As6 2.35", "H126": "As4 1.52"}, "loewdin_charges_e": {"As4": 0.12, "As6": 0.02, "Si125": 0.54, "H126": 0.03, "mean of all atoms": 0.03}, "gap_eV": {"r²SCAN+rVV10": 1.33, "HSE06-D3(BJ)": 1.74}, "dipole_e_Å": -0.29}]}, "structures": {"about": "Positions in Å of the reacting groups and the atoms that hold them, with the vacuum along +z. The slab is periodic in its plane, so two bonded atoms may be printed a cell apart. The minima and saddles are r²SCAN+rVV10's.", "the path's start": "As4 8.03 6.72 15.61; As6 8.03 9.23 15.62; Ga13 6.08 6.19 14.11; Ga14 9.47 6.13 13.80; Ga16 6.08 9.78 14.12; Ga17 9.46 9.83 13.81; Si125 6.16 9.04 18.94; H126 6.03 8.03 17.85; H127 7.41 8.77 19.69; H128 6.20 10.40 18.36; H129 4.99 8.92 19.85", "the saddle": "As4 7.77 6.82 15.90; As6 7.93 9.24 15.38; Ga13 6.01 6.20 14.19; Ga14 9.23 6.05 13.91; Ga16 5.89 9.82 14.04; Ga17 9.57 9.89 13.74; Si125 7.49 9.65 17.72; H126 6.96 7.86 17.15; H127 8.43 8.92 18.61; H128 7.96 11.07 17.73; H129 6.09 9.73 18.20", "the path's end": "As4 8.12 6.78 15.27; As6 7.96 9.25 15.23; Ga13 5.98 6.19 14.07; Ga14 10.76 6.08 14.57; Ga16 5.84 9.84 13.98; Ga17 9.71 9.85 13.62; Si125 8.17 10.00 17.44; H126 7.72 6.67 16.73; H127 9.40 9.43 18.03; H128 8.23 11.47 17.37; H129 6.97 9.55 18.18"}, "notes_on_the_results": {"doubts": ["Another proposed path, which might be lower, came to nothing in DFT. It reacted in another way first."]}, "run_times": ["relaxations with the learned potential PET-MAD and D3(BJ) (124 atoms): 31 s on 8 vCPUs (AMD EPYC).", "search for the step's paths with the learned potential PET-MAD and D3(BJ) (129 atoms): 1,012 s on 16 vCPUs (AMD EPYC).", "r²SCAN+rVV10 relaxation in our DFT code, with the learned potential PET-MAD choosing the steps, 11 runs (124 to 129 atoms): 117 to 641 s each on 16 vCPUs (AMD EPYC, Intel Xeon).", "r²SCAN+rVV10 single point in our DFT code, with a search for lower electronic states, 14 runs (124 to 129 atoms): 198 to 390 s each on 16 vCPUs (AMD EPYC, Intel Xeon).", "r²SCAN+rVV10 relaxation of a molecule in our DFT code, with the learned potential PET-MAD choosing the steps (5 atoms): 19 s on 8 vCPUs (AMD EPYC).", "r²SCAN+rVV10 single point of a molecule in our DFT code, with a search for lower electronic states (5 atoms): 20 s on 8 vCPUs (AMD EPYC).", "r²SCAN+rVV10 search for saddles and their ends in our DFT code, with the learned potential PET-MAD choosing the steps (129 atoms): 17,342 s on 16 vCPUs (Intel Xeon).", "search for the lowest product with the learned potential PET-MAD and D3(BJ) (129 atoms): 269 s on 16 vCPUs (AMD EPYC).", "rev-vdW-DF2 single point in our DFT code, with a search for lower electronic states, 2 runs (124 to 129 atoms): 227 to 261 s each on 16 vCPUs (AMD EPYC, Intel Xeon 6975P-C).", "RPBE single point in our DFT code, with a search for lower electronic states, 2 runs (124 to 129 atoms): 127 to 142 s each on 16 vCPUs (AMD EPYC).", "HSE06-D3(BJ) single point in our DFT code, with a search for lower electronic states (129 atoms): 40 s on one H100.", "ωB97M-V single point in our DFT code, with a search for lower electronic states (129 atoms): 124 s on one H100.", "rev-vdW-DF2 single point of a molecule in our DFT code, with a search for lower electronic states (5 atoms): 10 s on 8 vCPUs (AMD EPYC).", "RPBE single point of a molecule in our DFT code, with a search for lower electronic states (5 atoms): 6 s on 8 vCPUs (AMD EPYC).", "HSE06-D3(BJ) single point of a molecule in our DFT code, with a search for lower electronic states (5 atoms): 15 s on 8 vCPUs (AMD EPYC).", "ωB97M-V single point of a molecule in our DFT code, with a search for lower electronic states (5 atoms): 37 s on 8 vCPUs (AMD EPYC).", "a run of our DFT code that needed more memory, 4 runs (124 to 129 atoms): 415 to 1,515 s each on 16 vCPUs (AMD EPYC, Intel Xeon).", "HSE06-D3(BJ) single point in our DFT code, with a search for lower electronic states (124 atoms): 2,508 s on 32 vCPUs (Intel Xeon).", "ωB97M-V single point in our DFT code, with a search for lower electronic states (124 atoms): 3,256 s on 32 vCPUs (AMD EPYC).", "rev-vdW-DF2 single points on 3 structures in our DFT code, with a search for lower electronic states (129 atoms): 878 s on 16 vCPUs (Intel Xeon).", "RPBE single points on 3 structures in our DFT code, with a search for lower electronic states (129 atoms): 692 s on 16 vCPUs (Intel Xeon).", "HSE06-D3(BJ) single points on 3 structures in our DFT code, with a search for lower electronic states (129 atoms): 4,169 s on 32 vCPUs (AMD EPYC).", "ωB97M-V single points on 3 structures in our DFT code, with a search for lower electronic states (129 atoms): 13,263 s on 32 vCPUs (Intel Xeon).", "r²SCAN+rVV10 force constants by finite differences in our DFT code, 4 runs (124 to 129 atoms): 1,491 to 4,518 s each on 16 vCPUs (AMD EPYC, AMD EPYC 9755, Intel Xeon).", "r²SCAN+rVV10 force constants by finite differences in our DFT code (5 atoms): 48 s on 8 vCPUs (AMD EPYC)."]}